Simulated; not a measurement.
{"material": "amorphous SiO₂/largely crystalline HfO₂ with an oxide layer of 75% Sr and 25% Pr", "family": "dipole layers between amorphous silica and largely crystalline hafnia", "design": {"dopant": "Sr", "codopant": "Pr", "share": 25}, "added_cations_1e14_per_cm2": {"Pr": 1.81, "Sr": 5.44}, "method": "Learned potentials made this structure. NEP89 quenched the two films, and PET-MAD relaxed them, and then, with every mass set to 25 u, melted the middle of the stack at 5000 K, held it at 3200 K for 4.5 ps, cooled it to 1400 K in 9 ps and then to 100 K, and relaxed it. r²SCAN in our DFT code at 500 eV (PAW, Γ point, dipole correction) then relaxed it for up to 12 steps, towards 0.12 eV/Å. Atoms tagged 0 stayed where the potentials put them, and those tagged 2 moved as one body. The undoped stacks' and crystalline oxides' values were calculated beforehand in our DFT code, with the same PAW files. A threshold shift is the vacuum step of a blank, which is the same stack with a layer of HfO₂, less this stack's. The learned potential is poor for open 4f shells, so it melted La in place of Pr, and only the DFT relaxation tells the two apart. There Pr is trivalent, with its 4f electrons held in the core, so their levels are left out of the gap.", "check_against_measurements": "This method missed its check: for six elements, differences between mean shifts were 0.32 V off, where 0.25 was allowed and predicting no change gives 0.44. That supports a large change's direction, and not its size. The other quantities are unchecked. No measured shift was compared for Pr. Measured with Sr alone, in other stacks: the most negative of five caps of unknown dose (Kirsch et al., Applied Physics Letters, 2008), whose shifts were 0.25 to 0.6 V in size (Sivasubramani et al., VLSI Symposium 2007).", "limits": "There is no silicon channel, gate metal or fixed charge, and the layer was put at the interface by hand. The potentials have no explicit long-range electrostatics. PET-MAD's energies favour large dipoles more than r²SCAN's do, so it probably exaggerates differences between layers. The slab's free faces can set its gap. The melt's height is fixed by an assumed volume for each oxide, which the added thickness mostly repeats.", "note": "This is one small glass. Its step scatters from glass to glass by 0.6 to 1.2 V, depending on the layer, so only the mean of many is a prediction. A state's shares are as our DFT code divides it among the atoms, and another division would give other shares.", "caution": "Some of these results are doubtful; see the notes after them.", "zero_of_the_shifts": "The blank only adds HfO₂ to HfO₂, which should shift nothing, yet its vacuum step lies 0.26 ± 0.05 V from that of the stack with no layer, for an unknown cause. So the zero of these shifts is unsure by about that much, and those from the blank were mostly more negative than the measured ones.", "threshold_shift_of_all_cells_V": {"mean": -0.888, "standard_error": 0.077, "cells": 127, "mean_from_the_stack_with_no_layer": -0.621}, "r2SCAN": {"vacuum_step_hafnia_less_silica_eV": -1.286, "slab_gap_eV": 3.685, "highest_filled_state_shares": {"Si": 0.03, "O": 0.94, "Hf": 0.02, "Sr": 0.01, "Pr": 0.0}, "lowest_empty_state_shares": {"Si": 0.0, "O": 0.41, "Hf": 0.58, "Sr": 0.01, "Pr": 0.0}, "threshold_shift_V": -0.194, "largest_force_left_eV_per_angstrom": 0.143, "dopants": {"Pr": {"effective_coordination_number": 4.99, "oxygen_bond_angstrom": 2.401, "share_of_its_oxygens_on_Si": 0.55, "share_of_its_oxygens_on_Hf": 0.45}, "Sr": {"effective_coordination_number": 5.23, "oxygen_bond_angstrom": 2.495, "share_of_its_oxygens_on_Si": 0.63, "share_of_its_oxygens_on_Hf": 0.48}}, "Si_O_Si_bridges": 41, "oxygens_on_one_Si": 14, "O_O_bonds": 0}, "structure_from_the_learned_potentials": {"cell_angstrom": [10.5, 10.5, 29.0], "elements": "Si O Si O O O O O O Si O O Si O O O Si O O O Si O O O Si O O O O O Si O Si Si Si Si Si Si O O O O O Si Si O O O Si O O Si O Si Si O O Si O Si O O O O Si O O O O O Si O O Hf O O O O O O O O Hf Hf O Hf O O Hf O O O O O O O O O Hf Hf Hf Hf Hf Hf Hf O Hf O O O O O Hf Hf Hf Hf O O O Hf O O O Hf O O O Hf O O O O O Hf Hf O O O O Hf O Hf O O O Sr O Pr O O Sr O O O Sr Sr Sr O Pr Sr O", "tags": "00101001100001000111111100000101000011100011011011010110011001000110111021122122111211212121211222121211122111121121221122221122221212211212122111111111111111111", "positions_angstrom": [[4.132, 8.754, 5.842], [2.688, 8.373, 5.14], [1.158, 6.382, 14.503], [7.721, 10.191, 6.203], [1.197, 6.067, 12.881], [3.812, 10.216, 6.449], [1.936, 1.716, 5.96], [3.999, 3.081, 10.021], [2.844, 0.451, 13.479], [5.612, 3.394, 6.553], [0.353, 2.418, 8.05], [10.269, 0.332, 6.556], [8.254, 7.881, 8.377], [9.336, 2.821, 10.205], [8.756, 3.938, 7.812], [3.432, 5.638, 8.26], [9.342, 2.672, 8.643], [0.27, 1.452, 12.125], [2.13, 8.49, 11.875], [6.547, 2.806, 10.62], [3.592, 8.122, 11.34], [9.671, 6.011, 11.215], [7.382, 0.442, 11.568], [1.561, 6.197, 10.072], [0.407, 1.832, 6.511], [3.043, 1.366, 8.229], [9.001, 9.326, 8.36], [4.945, 4.82, 6.13], [0.233, 7.231, 5.461], [7.741, 8.74, 15.601], [9.237, 6.753, 5.9], [3.49, 7.909, 9.719], [8.638, 3.799, 6.185], [2.546, 6.866, 8.885], [3.883, 5.871, 6.705], [1.753, 7.31, 5.987], [0.736, 5.596, 11.382], [6.188, 1.235, 10.94], [2.899, 0.814, 10.852], [9.83, 2.774, 5.684], [2.514, 5.866, 5.81], [5.71, 3.415, 8.158], [9.1, 3.338, 12.811], [10.05, 2.843, 11.653], [7.04, 8.724, 5.984], [5.664, 5.2, 10.361], [5.23, 0.769, 9.69], [8.46, 1.379, 8.165], [5.483, 3.715, 9.749], [10.244, 6.048, 15.272], [4.424, 7.41, 6.73], [8.552, 7.164, 11.375], [5.634, 8.903, 5.179], [5.725, 5.836, 11.897], [6.463, 9.627, 16.096], [9.16, 6.843, 7.523], [8.917, 5.226, 5.472], [3.747, 1.512, 9.652], [8.009, 7.456, 9.874], [3.354, 1.25, 6.661], [6.888, 8.104, 7.505], [1.342, 7.997, 14.743], [7.098, 3.296, 5.888], [4.581, 2.198, 6.149], [8.854, 0.055, 7.315], [0.816, 3.959, 11.469], [4.492, 9.429, 11.874], [1.863, 7.658, 7.607], [7.113, 6.764, 12.086], [4.468, 6.902, 11.978], [3.772, 0.399, 12.184], [8.114, 7.74, 5.237], [9.148, 1.555, 23.806], [10.485, 1.745, 16.957], [7.97, 5.066, 20.272], [6.339, 1.553, 23.856], [9.149, 5.057, 23.804], [10.446, 1.972, 19.412], [1.409, 3.304, 22.044], [3.904, 8.554, 23.807], [0.78, 0.598, 15.577], [2.335, 5.097, 20.246], [3.298, 10.388, 19.442], [10.443, 10.302, 23.433], [10.409, 4.735, 19.313], [1.581, 3.306, 19.503], [3.899, 1.56, 23.802], [1.383, 3.372, 17.467], [7.776, 1.554, 22.333], [1.3, 10.119, 19.135], [3.94, 6.803, 21.847], [6.61, 10.253, 17.62], [9.154, 8.556, 23.806], [7.979, 1.307, 20.193], [6.461, 7.069, 18.7], [3.896, 5.057, 23.808], [6.338, 5.053, 23.857], [3.934, 3.311, 21.847], [5.024, 3.35, 19.965], [5.193, 6.804, 23.433], [4.607, 7.001, 19.706], [2.527, 5.055, 22.331], [8.593, 3.251, 19.519], [8.317, 6.837, 19.431], [1.177, 6.669, 19.514], [6.659, 3.304, 22.043], [10.446, 6.804, 23.428], [4.858, 4.399, 16.236], [9.111, 8.421, 12.217], [4.017, 6.454, 17.853], [6.643, 3.228, 18.851], [9.185, 3.303, 21.849], [10.2, 4.814, 16.935], [3.127, 4.893, 16.998], [7.776, 5.054, 22.333], [6.544, 10.296, 19.586], [9.188, 10.303, 21.849], [1.089, 5.055, 23.854], [7.883, 8.799, 20.192], [9.985, 10.39, 19.641], [1.088, 1.553, 23.86], [6.345, 8.556, 23.858], [6.662, 10.303, 22.041], [5.188, 3.304, 23.431], [1.324, 6.156, 17.62], [2.244, 5.324, 15.181], [6.664, 6.806, 22.046], [5.196, 10.302, 23.431], [1.412, 10.305, 22.045], [3.938, 10.301, 21.85], [5.112, 1.201, 19.737], [9.188, 6.806, 21.847], [9.428, 0.109, 17.783], [2.531, 8.555, 22.333], [2.525, 1.555, 22.334], [3.569, 0.31, 17.599], [5.224, 5.237, 20.298], [1.415, 6.806, 22.039], [3.606, 3.505, 18.557], [10.439, 3.303, 23.433], [10.122, 7.923, 19.267], [7.78, 8.554, 22.334], [1.095, 8.553, 23.856], [2.633, 8.044, 20.013], [6.143, 0.401, 15.127], [3.024, 9.646, 15.607], [8.976, 3.216, 17.583], [6.206, 6.406, 16.542], [5.08, 1.389, 12.243], [4.981, 9.044, 19.747], [5.343, 1.968, 17.067], [2.555, 1.682, 20.267], [5.733, 4.797, 13.079], [8.685, 6.192, 17.524], [6.967, 2.858, 13.423], [9.941, 8.389, 16.516], [6.846, 9.219, 13.1], [10.272, 3.223, 15.582], [0.565, 9.729, 12.793], [1.385, 2.732, 13.953], [5.252, 8.506, 15.985]]}, "structure_after_r2SCAN": {"cell_angstrom": [10.5, 10.5, 29.0], "elements": "Si O Si O O O O O O Si O O Si O O O Si O O O Si O O O Si O O O O O Si O Si Si Si Si Si Si O O O O O Si Si O O O Si O O Si O Si Si O O Si O Si O O O O Si O O O O O Si O O Hf O O O O O O O O Hf Hf O Hf O O Hf O O O O O O O O O Hf Hf Hf Hf Hf Hf Hf O Hf O O O O O Hf Hf Hf Hf O O O Hf O O O Hf O O O Hf O O O O O Hf Hf O O O O Hf O Hf O O O Sr O Pr O O Sr O O O Sr Sr Sr O Pr Sr O", "tags": "00101001100001000111111100000101000011100011011011010110011001000110111021122122111211212121211222121211122111121121221122221122221212211212122111111111111111111", "positions_angstrom": [[4.132, 8.754, 5.842], [2.688, 8.373, 5.14], [1.419, 5.841, 14.267], [7.721, 10.191, 6.203], [1.496, 5.834, 12.619], [3.812, 10.216, 6.449], [1.936, 1.716, 5.96], [3.996, 3.106, 10.029], [2.978, 0.482, 13.435], [5.612, 3.394, 6.553], [0.353, 2.418, 8.05], [10.269, 0.332, 6.556], [8.254, 7.881, 8.377], [9.212, 2.816, 10.182], [8.756, 3.938, 7.812], [3.432, 5.638, 8.26], [9.342, 2.672, 8.643], [0.139, 1.44, 12.051], [2.255, 8.466, 12.104], [6.554, 2.817, 10.587], [3.62, 8.099, 11.39], [9.717, 5.904, 11.167], [7.472, 0.373, 11.304], [1.516, 6.117, 9.937], [0.407, 1.832, 6.511], [3.043, 1.366, 8.229], [9.001, 9.326, 8.36], [4.945, 4.82, 6.13], [0.233, 7.231, 5.461], [7.718, 7.983, 15.162], [9.237, 6.753, 5.9], [3.437, 7.884, 9.781], [8.638, 3.799, 6.185], [2.546, 6.866, 8.885], [3.883, 5.871, 6.705], [1.753, 7.31, 5.987], [0.767, 5.451, 11.232], [6.269, 1.225, 10.814], [2.941, 0.856, 10.858], [9.83, 2.774, 5.684], [2.514, 5.866, 5.81], [5.71, 3.415, 8.158], [8.85, 3.34, 12.712], [9.874, 2.812, 11.648], [7.04, 8.724, 5.984], [5.647, 5.182, 10.431], [5.24, 0.805, 9.604], [8.46, 1.379, 8.165], [5.489, 3.727, 9.745], [10.464, 5.348, 14.816], [4.424, 7.41, 6.73], [8.64, 7.069, 11.326], [5.634, 8.903, 5.179], [5.795, 5.843, 11.942], [6.463, 8.858, 15.705], [9.16, 6.843, 7.523], [8.917, 5.226, 5.472], [3.766, 1.539, 9.63], [8.034, 7.418, 9.864], [3.354, 1.25, 6.661], [6.888, 8.104, 7.505], [1.622, 7.328, 14.804], [7.098, 3.296, 5.888], [4.581, 2.198, 6.149], [8.854, 0.055, 7.315], [0.721, 3.823, 11.339], [4.562, 9.429, 11.748], [1.863, 7.658, 7.607], [7.22, 6.676, 12.051], [4.583, 6.946, 12.019], [3.871, 0.371, 12.129], [8.114, 7.74, 5.237], [9.265, 0.808, 23.263], [10.597, 1.018, 16.369], [8.105, 4.309, 19.725], [6.456, 0.805, 23.314], [9.266, 4.31, 23.261], [10.545, 1.225, 18.91], [1.526, 2.557, 21.502], [4.022, 7.806, 23.264], [0.533, -0.366, 14.985], [2.425, 4.327, 19.72], [3.353, 9.601, 18.926], [10.56, 9.555, 22.89], [10.507, 3.914, 18.725], [1.696, 2.525, 18.973], [4.016, 0.813, 23.259], [1.551, 2.5, 16.953], [7.894, 0.807, 21.791], [1.352, 9.34, 18.668], [4.058, 6.056, 21.305], [6.701, 9.523, 17.181], [9.272, 7.808, 23.264], [8.092, 0.574, 19.67], [6.573, 6.373, 18.152], [4.013, 4.31, 23.265], [6.455, 4.306, 23.315], [4.051, 2.564, 21.305], [5.203, 2.616, 19.464], [5.31, 6.057, 22.89], [4.754, 6.247, 19.143], [2.645, 4.308, 21.789], [8.73, 2.503, 18.94], [8.401, 6.059, 18.828], [1.297, 5.902, 18.964], [6.776, 2.557, 21.501], [10.563, 6.057, 22.886], [5.049, 3.533, 15.642], [9.22, 8.336, 12.123], [4.207, 5.642, 17.302], [6.788, 2.482, 18.306], [9.302, 2.556, 21.307], [10.35, 4.058, 16.403], [3.352, 4.084, 16.508], [7.893, 4.307, 21.79], [6.627, 9.546, 19.13], [9.305, 9.555, 21.306], [1.207, 4.308, 23.312], [8.034, 8.061, 19.649], [10.03, 9.683, 19.122], [1.206, 0.806, 23.318], [6.463, 7.808, 23.316], [6.78, 9.556, 21.498], [5.306, 2.557, 22.888], [1.523, 5.244, 17.13], [2.498, 4.654, 14.705], [6.781, 6.058, 21.504], [5.313, 9.555, 22.889], [1.53, 9.557, 21.502], [4.056, 9.554, 21.307], [5.212, 0.468, 19.224], [9.306, 6.058, 21.304], [9.498, -0.592, 17.277], [2.649, 7.808, 21.79], [2.642, 0.808, 21.791], [3.594, -0.424, 17.103], [5.376, 4.505, 19.793], [1.532, 6.059, 21.496], [3.77, 2.753, 18.071], [10.556, 2.556, 22.89], [10.213, 7.066, 18.613], [7.898, 7.807, 21.792], [1.213, 7.806, 23.313], [2.75, 7.264, 19.417], [6.056, -0.36, 14.763], [3.23, 9.007, 15.013], [9.121, 2.39, 16.967], [6.302, 5.733, 15.892], [5.196, 1.339, 12.165], [5.08, 8.29, 19.251], [5.392, 1.174, 16.633], [2.644, 0.903, 19.733], [5.8, 4.918, 13.23], [8.724, 5.324, 16.937], [6.791, 2.807, 13.486], [10.014, 7.786, 16.007], [6.911, 9.096, 12.745], [10.582, 2.504, 15.004], [0.481, 9.791, 12.703], [1.859, 2.708, 13.334], [5.241, 7.77, 15.652]]}, "notes_on_the_results": {"known_limit": "Where our DFT code holds a lanthanide's 4f shell in the core, it uses pslibrary's PAW files with an added f projector. That projector was set by agreement with VASP, so a repeat in VASP isn't wholly independent. "}, "run_times": ["melt and quench of 2 cells with the learned potential PET-MAD, 64 runs (161 atoms): 2,069 to 5,123 s each on 4 vCPUs (AMD EPYC, Intel Xeon).", "r²SCAN relaxation in our DFT code, 127 runs (161 atoms): 134 to 1,292 s each on 16 vCPUs (AMD EPYC, Intel Xeon).", "HSE06 single point in our DFT code, 4 runs (161 atoms): 418 to 782 s each on 16 vCPUs (AMD EPYC, Intel Xeon)."]}